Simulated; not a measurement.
{"formula": "Ba2Ge5Si3O18", "space_group": "P-6", "property": "Seebeck coefficient against doping and temperature", "of": {"carriers": "holes"}, "method": {"name": "Boltzmann equation at a constant relaxation time, on r²SCAN's bands with spin–orbit coupling", "program": "The DFT code and BoltzTraP2 26.3.1", "known_error": "In our only tests with gaps over 1 eV in r²SCAN, on three oxides and TiCoSb, whose gaps reach 2.2 eV, it fell short of all 14 measured coefficients, typically by a third. Our checks add no k-points between the lines that a note describes, so a value can occasionally be off by several times what they show, above all where many bands cross near an edge, as in a supercell."}, "notes": ["Each mass is that of one parabolic band with as many holes and the same conductivity or Seebeck coefficient.", "The values without an axis are for grains of all orientations side by side.", "While one sign of carrier conducts, the coefficient depends on how the relaxation time changes with energy, and not on its length. The second set of values has scattering in proportion to the density of states, which in doped crystals missed measurements by more, nearly always falling short, and sometimes had the wrong sign.", "Doping only moves the Fermi level in the static crystal's bands, which is crude at 10²¹ per cm³. Phonon drag and polarons are left out, and whether the crystal can be so doped or so heated isn't calculated.", "The remaining notes are on the crystal's structure and ground state.", "The gap in r²SCAN is typically 20 to 30% too narrow, by our tests."], "caution": "Some of these results are doubtful; see the notes after them.", "values": {"net_doping_per_cm3": [1e+18, 1e+19, 1e+20, 1e+21], "seebeck_coefficient_microvolt_per_K": {"300 K": [706, 507, 308, 110], "600 K": [757, 559, 360, 162], "900 K": [790, 592, 393, 195]}, "seebeck_coefficient_with_scattering_by_density_of_states_microvolt_per_K": {"300 K": [699, 501, 302, 98], "600 K": [739, 540, 341, 138], "900 K": [768, 570, 371, 170]}, "seebeck_coefficient_by_axis_microvolt_per_K": {"a": {"300 K": [698, 499, 301, 104], "600 K": [749, 551, 352, 153], "900 K": [778, 580, 381, 181]}, "c": {"300 K": [710, 511, 312, 113], "600 K": [761, 563, 364, 166], "900 K": [796, 597, 399, 201]}}, "conductivity_over_relaxation_time_1e18_per_ohm_m_s": {"300 K": [0.0077, 0.077, 0.76, 6.8], "600 K": [0.0058, 0.058, 0.58, 5.2], "900 K": [0.0044, 0.044, 0.44, 4.0]}, "conductivity_over_relaxation_time_by_axis_1e18_per_ohm_m_s": {"a": {"300 K": [0.0039, 0.039, 0.39, 3.3], "600 K": [0.0028, 0.028, 0.28, 2.4], "900 K": [0.002, 0.02, 0.2, 1.8]}, "c": {"300 K": [0.015, 0.15, 1.5, 14], "600 K": [0.012, 0.12, 1.2, 11], "900 K": [0.0092, 0.092, 0.91, 8.3]}}, "fermi_level_below_the_valence_band_top_eV": {"300 K": [-0.16, -0.1, -0.04, 0.04], "600 K": [-0.37, -0.25, -0.13, 0.01], "900 K": [-0.59, -0.41, -0.23, -0.04]}, "conductivity_mass_in_electron_masses": {"300 K": [3.7, 3.7, 3.7, 4.1], "600 K": [4.8, 4.8, 4.9, 5.5], "900 K": [6.4, 6.4, 6.4, 7.1]}, "seebeck_mass_in_electron_masses": {"300 K": [5.2, 5.2, 5.1, 4.0], "600 K": [3.9, 3.9, 3.8, 3.4], "900 K": [3.3, 3.3, 3.3, 3.1]}, "highest_power_factor_over_relaxation_time_1e10_W_per_m_K2_s": {"300 K": 10, "600 K": 14, "900 K": 15}, "doping_at_that_power_factor_per_cm3": {"300 K": 4e+20, "600 K": 7e+20, "900 K": 1e+21}, "seebeck_coefficient_at_that_power_factor_microvolt_per_K": {"300 K": 182, "600 K": 188, "900 K": 195}, "gap_of_these_bands_eV": 4.16}, "structure": {"cell": {"a": 6.692, "c": 9.763}, "sites": [["Ba", "2g", 0, 0, 0.2532], ["Ge", "2h", "1/3", "2/3", 0.2579], ["Ge", "3j", 0.4496, 0.0247, 0], ["Si", "3k", 0.457, 0.4153, 0.5], ["O", "3j", 0.3845, 0.2518, 0], ["O", "3k", 0.4105, 0.1481, 0.5], ["O", "6l", 0.0987, 0.6666, 0.3628], ["O", "6l", 0.1152, 0.4237, 0.1487]], "relaxed_in": "r²SCAN", "starting_structure": "a calculated one from the Materials Project"}, "ground_state": {"method": "r²SCAN", "program": "dft", "energy_above_hull_meV_per_atom": 12, "magnetic_order": "none"}, "notes_on_the_results": {"notes": ["The bands have a gap of 4.16 eV, against a gap of 4.15 eV without spin–orbit coupling.", "Within 0.3 eV of their top, the valence bands have maxima at M (one valley), at K (2 valleys, 0.11 eV lower) and at Γ (one valley, 0.22 eV lower). Valleys with a barrier of under 15 meV between them count as one. Where two bands cross, the interpolation can make the crossing look like a valley.", "The sums count the calculated bands' states within 1.2 eV of the band edges, with BoltzTraP2's limit on the Fermi function's argument (fd._FD_XMAX) set to 60. For the second set, our script finds the mean squared velocity at each energy in bins of 0.005 meV, on up to eight randomly shifted k-meshes.", "BoltzTraP2 interpolated the bands from 243 k-points that symmetry leaves distinct, and misses further points near the edges by about 1 meV. The crystal's lattice planes lie up to 9.8 Å apart, so each k-point near a band edge was put on a line of 16 across the zone, at right angles to those planes. As a check, the sums were repeated with lines of half as many, and with a Fourier series that is smoother from one line to the next, each time with other random shifts. That changes the given tables of Seebeck coefficients and conductivities by 1% or less, with a coefficient's size taken as at least 86 μV/K and at most 500.", "The highest power factor is sought among the dopings of 10¹⁷ to 10²¹ per cm³ that give the coefficient the carriers' own sign, and leave the Fermi level within 0.5 eV of the gap. At 900 K it is still rising at one of those limits."]}, "run_times": {"this_property": ["r²SCAN+SOC single point with band energies, 3 runs (28 atoms, 48 k-points): from 43 s (bands at 3 k-points) to 2.7 min (bands at 113 k-points) on 16 vCPUs (Intel Xeon), summing to 4.7 min.", "r²SCAN+SOC single point with band energies (28 atoms, 48 k-points, bands at 149 k-points): 4.1 min on 16 vCPUs (Intel Xeon).", "BoltzTraP2, band interpolation and Boltzmann transport, 3 runs (28 atoms, 28 bands): from 51 s (143 irreducible k-points) to 56 s (243 irreducible k-points) on 4 vCPUs (AMD EPYC), summing to 2.7 min.", "BoltzTraP2, band interpolation and search for valleys (28 atoms, 28 bands, 100 irreducible k-points): 2 s on 4 vCPUs (Intel Xeon).", "Together these used 2.5 vCPU-hours."]}}